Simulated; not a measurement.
{"formula": "MnGaO3", "space_group": "Cmcm", "property": "band gap", "method": {"name": "HSE06, without phonons or spin–orbit coupling", "program": "dft", "known_error": "In our tests on 44 magnetic insulators of 3d metals, HSE06 missed the measured gap, mostly an edge of absorption, by 0.7 eV on average, and was usually too wide."}, "notes": ["Whether the gap is direct is judged in the zone of the magnetic cell, which is 4 times as large as the crystal's primitive cell and folds its bands.", "Excitations within a partly filled d shell can absorb light far below this gap.", "The remaining notes are on the crystal's structure and ground state.", "r²SCAN+U can choose the wrong magnetic order, or give one to a crystal that really has none.", "With a U, an order of the d orbitals can distort a crystal far more than it really does."], "caution": "The crystal's structure or ground state is in some doubt; see the notes after the results.", "values": {"band_gap_eV": 3.02, "gap_type": "direct", "least_direct_gap_eV": 3.02, "sizes_of_the_largest_moments_within_atomic_spheres_μB": {"Mn": 3.42}}, "structure": {"cell": {"a": 3.017, "b": 5.866, "c": 11.868}, "sites": [["Mn", "4a", 0, 0, 0], ["Ga", "4c", 0, 0.3771, 0.25], ["O", "4c", 0, 0.0584, 0.25], ["O", "8f", 0, 0.3657, 0.0826]], "relaxed_in": "r²SCAN+U (U = 1.7 eV on Mn)", "starting_structure": "a calculated one from the Alexandria database"}, "ground_state": {"method": "r²SCAN+U", "program": "dft", "energy_above_hull_meV_per_atom": 47, "band_gap_eV": 1.58, "magnetic_order": "antiferromagnetic"}, "notes_on_the_results": {"notes": ["The remaining notes are on the crystal's structure and ground state.", "The crystal's relaxation began in space group P6_3/mmc with 10 atoms in the primitive cell, and didn't keep that symmetry.", "Against the structure on which the magnetic orders were first compared, the lowest one's relaxation strains the crystal by up to 6.2% and shifts atoms by up to 0.32 Å."]}, "run_times": {"this_property": ["HSE06 single point with band energies (40 atoms, 18 k-points, bands at 6 k-points, spin-polarised): 43 s on 32 vCPUs (AMD EPYC)."]}}